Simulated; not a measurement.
{"fragment": "Si2H6", "formula": "Si2H6", "covered_by": "I*, 7 in the cell, or 6.2 a nm²", "face": "Mo(110)", "about": "Part of a network of reactions for the thermal atomic layer deposition of Mo on itself. The slab was cut from the crystal at rev-vdW-DF2's lattice (a = 3.149 Å), and is 6.7 Å thick, with its lowest 50% of atoms held. In rev-vdW-DF2's tests of this slab with Cl, CO and an adatom, a finer k-mesh than the energies' moved an energy of adsorption by up to 0.03 eV (1.5%), a wider cell (where the site was the same) by 0.02 eV (0.8%), and more held layers by 0.02 eV (0.9%), where the percentages are of those energies' mean size. ", "method": "Plane-wave PAW DFT in our DFT code. rev-vdW-DF2 made the structures and vibrations, from starts that learned potentials proposed, and r²SCAN+rVV10, optB88-vdW and RPBE are single points on those structures. optB88-vdW is close kin to rev-vdW-DF2, so their agreement shows little. RPBE has no dispersion, so it binds large fragments too weakly, to the slab and to each other. A star marks what is adsorbed. Energies are electronic, with no zero-point energy unless they say so. PET-MAD ran with D3 dispersion. The slab is Mo64, with its lowest 32 atoms held, in a cell of 1.12 nm² by 27.5 Å, with a dipole correction. Its k-mesh is 2×2 shifted for structures and 3×3 for energies, which are extrapolated from a Gaussian smearing of 0.2 eV. Each energy had a search for lower electronic states. rev-vdW-DF2's also tested for a magnet, and the other methods have spin only where it found one. In a bond or a structure the slab's atoms are marked (s) and the layer's (l), and z is from the slab's highest atom under the layer alone. Atoms count as bonded within 1.22 times the sum of their covalent radii plus 0.1 Å, and hollows of different stacking aren't told apart. Wavenumbers are with the slab held still, so by the reduced mass the stretch of a bond to one of its atoms is too low, by up to about half where that atom is much the lighter. The layer is held still too, so the stretch of a heavy atom's bond to one of its light atoms can be several times too low. The layer's copies are spectators, and whatever the equation names is added to them. Every structure has that same count, which stay whole on the slab but are arranged anew, and its energy is taken against the layer alone, as its own search arranged it, which needn't be the lowest way. What is added can squeeze the spectators into the rest of a small cell, which can cost more than on a wide face at this coverage. Only a metal atom that is added, bare or in a complex, may bond to spectators, and not if one of its ligands is their like. Any other bond to one counts as another species, and so as another step. Whether such a layer would form, or last at a process's temperature, isn't tested here.", "the_layer_alone_in_rev-vdW-DF2": {"copies_by_their_bonds": {"I to 3 Mo": 6, "I to 4 Mo": 1}}, "known_errors": ["Against 9 binding energies of H, O and small molecules on Ru, Rh and Ir, derived from measurements, the mean absolute error was 0.33 eV (29% of the mean size) in rev-vdW-DF2, 0.49 (43%) in r²SCAN+rVV10, 0.33 (29%) in optB88-vdW and 0.29 (25%) in RPBE. In rev-vdW-DF2, all of them were too strong. RPBE's error is mostly that of NH₃ and two alkanes, which it binds too weakly or not at all. In rev-vdW-DF2, 7 differences between them of over 0.2 eV (0.61 on average) were 25% off, and 100% had the right sign. So rev-vdW-DF2 missed our pass mark (0.2 eV and 25%, with differences under 50% off and 85% right in sign). Trends between faces are barely tested. No measured case had a halogen, a precursor or a large ligand, or was on Mo or a compound.", "That check is of clean faces. Among spectators only two values were checked, water's binding among O on Ru and CO's barrier to burning among O on Rh (with 0.44 of a layer, against the measured 0.5), and the mean absolute error was 0.18 eV (20% of the mean size) in rev-vdW-DF2, 0.33 (37%) in r²SCAN+rVV10, 0.18 (21%) in optB88-vdW and 0.27 (30%) in RPBE. These are too few for a pass.", "A lower arrangement may exist. A fragment that is no step's reactant has seldom had such a start.", "Of 161 random states and tops on covered faces, a search twice as long from another seed found one lower by over 0.1 eV for 29 (18%), by 1.12 eV at most, and only a higher one for 25. It found one for 1 of the 2 that had none.", "In 14 random cases with no spin in the narrower cells, VASP's r²SCAN+rVV10 gave the saddles' heights over their two ends within 0.008 eV of this program's on average (1.0% of their mean size), and 0.04 eV at worst."], "search": "The learned potential PET-MAD relaxed 56 starts, and then 32 changes to the lowest. The starts brought the free molecule down onto the layer or into a hole in it, so a lower form may lie behind a barrier. Some were set aside, as it broke up (7 starts); it bonded to a spectator (3 starts). Another learned potential relaxed the lowest again. DFT relaxed 6 of the proposed structures.", "reaction": "Si2H6(g) → Si2H6*", "its_energy_eV": {"covered": {"rev-vdW-DF2": -0.32, "r²SCAN+rVV10": -0.34, "optB88-vdW": -0.41, "RPBE": 0.22, "range": "0.63 eV, 195% of their mean size (0.09 eV without RPBE)", "signs": "differ, but only by RPBE's"}}, "in_rev-vdW-DF2": {"bonded": "it lies clear of the slab", "bonds_to_the_slab_Å": "none, and the nearest contact is 4.00 Å", "own_bonds_Å": {"Si1–H2": 1.5, "Si1–H3": 1.49, "Si1–H4": 1.5, "Si1–Si5": 2.35, "Si5–H6": 1.49, "Si5–H7": 1.5, "Si5–H8": 1.5}, "bader_charge_e": -0.03, "bader_charges_e": {"Si1": 1.93, "H2": -0.65, "H3": -0.65, "H4": -0.65, "Si5": 1.94, "H6": -0.65, "H7": -0.65, "H8": -0.65}, "work_function_eV": {"the_layer_alone": 4.12, "with_it": 4.13}, "wavenumbers_cm-1": "30 42 49 53 62 134 187 358 364 417 606 609 803 882 906 909 921 922 2136 2143 2145 2153 2154 2166", "to_the_nearest_spectators_Å": ["H6–I(l) 3.56", "H4–I(l) 3.80", "Si5–I(l) 4.11"], "structure_Å": "Si1 0.00 0.00 5.60; H2 -1.02 -1.02 5.20; H3 0.26 -0.14 7.07; H4 1.27 -0.28 4.87; Si5 -0.77 2.16 5.11; H6 -1.02 2.31 3.65; H7 0.25 3.18 5.52; H8 -2.04 2.44 5.84; I(l) -3.79 4.00 2.19; I(l) 3.98 -1.03 2.30; I(l) 2.04 2.09 2.11"}, "notes": ["On the clean face it relaxed to SiH3SiH2* + H*."], "doubts": ["Some of these results are doubtful; see the notes after them."], "notes_on_the_results": {"doubts": ["On PET-MAD 10 of 56 starts of Si2H6* broke up, so it may split where it reaches the slab, as most of those starts put it in a ready hole in the layer. Its state is only the lowest that stayed whole."]}, "run_times": ["a search for a fragment's layers with the learned potential PET-MAD (74 atoms): 528 s on 16 vCPUs (AMD EPYC).", "anneals by molecular dynamics, and relaxations with a learned potential, and not DFT (71 atoms): 73 s on one shared H100.", "relaxations with a learned potential, and not DFT, 2 runs (71 to 79 atoms): 1 to 2 s each on one shared H100.", "rev-vdW-DF2 relaxation of a slab in our DFT code, 10 runs (71 to 79 atoms): 49 to 316 s each on 16 vCPUs (AMD EPYC).", "rev-vdW-DF2 single point on a slab in our DFT code, with a search for lower electronic states, 4 runs (71 to 79 atoms): 37 to 429 s each on 16 vCPUs (AMD EPYC).", "a search for a fragment's poses with the learned potential PET-MAD (72 atoms): 119 s on 16 vCPUs (AMD EPYC).", "a search for a fragment's poses among spectators with the learned potential PET-MAD, 2 runs (79 atoms): 185 to 285 s each on 16 vCPUs (AMD EPYC).", "r²SCAN+rVV10 single point on a slab in our DFT code, with a search for lower electronic states, 2 runs (71 to 79 atoms): 151 to 246 s each on 16 vCPUs (AMD EPYC).", "optB88-vdW single point on a slab in our DFT code, with a search for lower electronic states, 2 runs (71 to 79 atoms): 65 to 88 s each on 16 vCPUs (AMD EPYC).", "RPBE single point on a slab in our DFT code, with a search for lower electronic states, 2 runs (71 to 79 atoms): 45 to 77 s each on 16 vCPUs (AMD EPYC).", "rev-vdW-DF2 force constants of an adsorbate by finite differences in our DFT code, 2 runs (79 atoms): 408 to 490 s each on 16 vCPUs (AMD EPYC)."]}